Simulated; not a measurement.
{"formula": "C10H7ClO", "space_group": "Pna2_1", "property": "spin–orbit splittings at the band edges", "method": {"name": "r²SCAN with spin–orbit coupling", "program": "dft", "known_error": "In our tests on 11 semiconductors with no atom heavier than tellurium, r²SCAN's split-off energies were typically 5% under the measured ones (in Carrier and Wei, arXiv:cond-mat/0403409), while its gaps are usually too narrow, and its spin splittings have had only one test against measurement (Sakano et al., arXiv:1205.3005)."}, "notes": ["The bands, and so the gap, were made self-consistent with spin–orbit coupling, with no atom moved.", "The remaining notes are on the crystal's structure and ground state.", "In a crystal of molecules, the gap in r²SCAN+rVV10 was typically 35 to 45% narrower than by G₀W₀ in our tests."], "structure": {"cell": {"a": 11.571, "b": 16.716, "c": 3.941}, "sites": [["C", "4a", 0.0522, 0.1524, 0], ["C", "4a", 0.0704, 0.6073, 0.1158], ["C", "4a", 0.0955, 0.2288, 0.0779], ["C", "4a", 0.1131, 0.0857, 0.0968], ["C", "4a", 0.1175, 0.531, 0.0549], ["C", "4a", 0.1289, 0.6751, 0.02], ["C", "4a", 0.1982, 0.237, 0.2475], ["C", "4a", 0.2184, 0.092, 0.2779], ["C", "4a", 0.2206, 0.5235, 0.8858], ["C", "4a", 0.2363, 0.6697, 0.8518], ["H", "4a", 0.029, 0.8537, 0.365], ["H", "4a", -0.013, 0.612, 0.2394], ["H", "4a", 0.0173, 0.0111, 0.8418], ["H", "4a", 0.0469, 0.2814, 0.0064], ["H", "4a", 0.0718, 0.4783, 0.1418], ["H", "4a", 0.0932, 0.7338, 0.0698], ["H", "4a", 0.2437, 0.965, 0.3331], ["O", "4a", 0.0743, 0.0098, 0.0293], ["Cl", "4a", 0.2522, 0.833, 0.8383]], "relaxed_in": "r²SCAN+rVV10", "starting_structure": "a measured one from the Crystallography Open Database"}, "values": {"r²SCAN_gap_without_the_coupling_eV": 2.71, "r²SCAN_gap_with_the_coupling_eV": 2.71, "valence_top_at": "Γ", "conduction_bottom_at": "Γ", "valence_spin_splitting_meV": 0, "valence_spin_splitting_coefficient_α_eV_Å": "under 0.05", "conduction_spin_splitting_meV": 0, "conduction_spin_splitting_coefficient_α_eV_Å": "under 0.05"}, "ground_state": {"method": "r²SCAN+rVV10", "program": "dft", "energy_above_hull_meV_per_atom": 195, "magnetic_order": "none"}, "notes_on_the_results": {"notes": ["Without the coupling, neither edge is a threefold level that lies clear of the other bands, so no split-off energy is given.", "Spins at the valence edge: the band's two branches lie within 1 meV of each other. Near Γ they have no splitting that is linear in k, or one with a coefficient under 0.05 eV Å.", "Spins at the conduction edge: the band's two branches lie within 1 meV of each other. Near Γ they have no splitting that is linear in k, or one with a coefficient under 0.05 eV Å.", "The remaining notes are on the crystal's structure and ground state.", "Its volume ends 8% smaller than in the measured structure from which it began. The calculation leaves out thermal and zero-point expansion."]}, "run_times": {"this_property": ["r²SCAN single point, 2 runs (76 atoms): 22 s (12 k-points) and 29 s (60 k-points) on 16 vCPUs (Intel Xeon).", "r²SCAN single point with band energies, 2 runs (76 atoms, 12 k-points): 22 s (bands at 4 k-points) and 57 s (bands at 32 k-points) on 16 vCPUs (Intel Xeon).", "r²SCAN+SOC single point with band energies (76 atoms, 12 k-points, with a search for the band edges over many further k-points): 6.5 min on 16 vCPUs (Intel Xeon).", "Together these used 2.3 vCPU-hours."]}}